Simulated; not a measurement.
{"formula": "Sr4Mn3O10", "space_group": "Cmce", "property": "shifts of the vibrations at Γ with pressure", "method": {"name": "harmonic modes at Γ, from force constants by displacements in r²SCAN+U, in cells with 2% less and more volume, with the shape and atoms relaxed, in the same magnetic order", "program": "The DFT code, with our own scripts for the modes and their slopes", "known_error": "We haven't tested a magnet's slopes against measurement, but in 14 insulators without moments, half of 62 measured slopes, all under 10 cm⁻¹ per GPa, were met within 0.4."}, "notes": ["A Grüneisen parameter is −d ln ν/d ln V, and a slope is that times the frequency over the bulk modulus, both at zero pressure and 0 K.", "In our tests, two codes' Grüneisen parameters differed by up to 0.15 for lines above 170 cm⁻¹, and mostly by up to 0.4 for those from 90 to 150, and none under 90 was compared. For a line near 90 cm⁻¹ that pressure softens fast, they were −5.9 and −4.4.", "Polar modes are taken at their transverse frequencies.", "The remaining notes are on the crystal's structure and ground state.", "In our tests on oxides, the gap in r²SCAN with a U missed measured ones by 0.5 eV on average, and was about as often too wide as too narrow.", "r²SCAN+U can choose the wrong magnetic order, or give one to a crystal that really has none."], "caution": "The crystal's structure or ground state is in some doubt; see the notes after the results.", "values": {"highest_mode_slope_cm-1_per_GPa": 9.6, "highest_mode_gruneisen_parameter": 1.31, "least_gruneisen_parameter_of_modes_from_50_cm-1": 0.4, "modes": [{"frequency_cm-1": 51, "symmetry": "B1g", "allowed_in": "Raman", "gruneisen_parameter": 6.1, "slope_cm-1_per_GPa": 2.7, "kinetic_energy_and_motion": "O 51%, Sr 28%, Mn 21%"}, {"frequency_cm-1": 69, "symmetry": "B1u", "allowed_in": "infrared", "gruneisen_parameter": 8.0, "slope_cm-1_per_GPa": 4.8, "kinetic_energy_and_motion": "Sr 77%"}, {"frequency_cm-1": 74, "symmetry": "Ag", "allowed_in": "Raman", "gruneisen_parameter": 6.0, "slope_cm-1_per_GPa": 3.8, "kinetic_energy_and_motion": "Sr 80%, O 17%"}, {"frequency_cm-1": 77, "symmetry": "B2u", "allowed_in": "infrared", "gruneisen_parameter": 4.9, "slope_cm-1_per_GPa": 3.3, "kinetic_energy_and_motion": "Sr 98%"}, {"frequency_cm-1": 85, "symmetry": "Au", "allowed_in": "neither Raman nor infrared", "gruneisen_parameter": 2.4, "slope_cm-1_per_GPa": 1.8, "kinetic_energy_and_motion": "Sr 83%"}, {"frequency_cm-1": 86, "symmetry": "B1u", "allowed_in": "infrared", "gruneisen_parameter": 1.1, "slope_cm-1_per_GPa": 0.8, "kinetic_energy_and_motion": "Sr 64%, O 19%, Mn 17%"}, {"frequency_cm-1": 92, "symmetry": "Ag", "allowed_in": "Raman", "gruneisen_parameter": 1.3, "slope_cm-1_per_GPa": 1.0, "kinetic_energy_and_motion": "Sr 80%"}, {"frequency_cm-1": 94, "symmetry": "B3g", "allowed_in": "Raman", "gruneisen_parameter": 3.4, "slope_cm-1_per_GPa": 2.8, "kinetic_energy_and_motion": "Sr 98%"}, {"frequency_cm-1": 106, "symmetry": "B3u", "allowed_in": "infrared", "gruneisen_parameter": 3.2, "slope_cm-1_per_GPa": 3.0, "kinetic_energy_and_motion": "O 84%"}, {"frequency_cm-1": 110, "symmetry": "B2g", "allowed_in": "Raman", "gruneisen_parameter": 3.0, "slope_cm-1_per_GPa": 2.9, "kinetic_energy_and_motion": "Sr 64%, O 31%"}, {"frequency_cm-1": 112, "symmetry": "B1g", "allowed_in": "Raman", "gruneisen_parameter": 3.7, "slope_cm-1_per_GPa": 3.6, "kinetic_energy_and_motion": "Sr 57%, O 42%"}, {"frequency_cm-1": 115, "symmetry": "B2u", "allowed_in": "infrared", "gruneisen_parameter": 3.3, "slope_cm-1_per_GPa": 3.3, "kinetic_energy_and_motion": "Sr 85%"}, {"frequency_cm-1": 116, "symmetry": "B3g", "allowed_in": "Raman", "gruneisen_parameter": 2.6, "slope_cm-1_per_GPa": 2.6, "kinetic_energy_and_motion": "Sr 91%"}, {"frequency_cm-1": 116, "symmetry": "B1u", "allowed_in": "infrared", "gruneisen_parameter": 3.0, "slope_cm-1_per_GPa": 3.1, "kinetic_energy_and_motion": "Sr 69%, O 17%"}, {"frequency_cm-1": 117, "symmetry": "B2g", "allowed_in": "Raman", "gruneisen_parameter": 3.3, "slope_cm-1_per_GPa": 3.3, "kinetic_energy_and_motion": "Sr 64%, O 36%"}, {"frequency_cm-1": 122, "symmetry": "B3u", "allowed_in": "infrared", "gruneisen_parameter": 2.4, "slope_cm-1_per_GPa": 2.6, "kinetic_energy_and_motion": "Sr 92%"}, {"frequency_cm-1": 127, "symmetry": "Au", "allowed_in": "neither Raman nor infrared", "gruneisen_parameter": 2.9, "slope_cm-1_per_GPa": 3.2, "kinetic_energy_and_motion": "Sr 68%, O 28%"}, {"frequency_cm-1": 129, "symmetry": "B3g", "allowed_in": "Raman", "gruneisen_parameter": 2.2, "slope_cm-1_per_GPa": 2.4, "kinetic_energy_and_motion": "Sr 89%"}, {"frequency_cm-1": 134, "symmetry": "B1g", "allowed_in": "Raman", "gruneisen_parameter": 2.2, "slope_cm-1_per_GPa": 2.5, "kinetic_energy_and_motion": "Sr 88%"}, {"frequency_cm-1": 139, "symmetry": "Ag", "allowed_in": "Raman", "gruneisen_parameter": 2.5, "slope_cm-1_per_GPa": 3.0, "kinetic_energy_and_motion": "Sr 98%"}, {"frequency_cm-1": 146, "symmetry": "B2u", "allowed_in": "infrared", "gruneisen_parameter": 1.7, "slope_cm-1_per_GPa": 2.2, "kinetic_energy_and_motion": "O 65%, Sr 23%"}, {"frequency_cm-1": 156, "symmetry": "Ag", "allowed_in": "Raman", "gruneisen_parameter": 2.0, "slope_cm-1_per_GPa": 2.7, "kinetic_energy_and_motion": "O 50%, Sr 45%"}, {"frequency_cm-1": 159, "symmetry": "Au", "allowed_in": "neither Raman nor infrared", "gruneisen_parameter": 0.7, "slope_cm-1_per_GPa": 1.0, "kinetic_energy_and_motion": "O 69%, Sr 20%"}, {"frequency_cm-1": 160, "symmetry": "B1g", "allowed_in": "Raman", "gruneisen_parameter": 2.1, "slope_cm-1_per_GPa": 2.9, "kinetic_energy_and_motion": "O 61%, Sr 24%, Mn 15%"}, {"frequency_cm-1": 162, "symmetry": "B3u", "allowed_in": "infrared", "gruneisen_parameter": 2.5, "slope_cm-1_per_GPa": 3.5, "kinetic_energy_and_motion": "Sr 45%, O 38%, Mn 16%"}, {"frequency_cm-1": 163, "symmetry": "B2g", "allowed_in": "Raman", "gruneisen_parameter": 1.3, "slope_cm-1_per_GPa": 1.9, "kinetic_energy_and_motion": "Sr 67%, O 32%"}, {"frequency_cm-1": 164, "symmetry": "B1u", "allowed_in": "infrared", "gruneisen_parameter": 1.5, "slope_cm-1_per_GPa": 2.1, "kinetic_energy_and_motion": "Sr 94%"}, {"frequency_cm-1": 165, "symmetry": "B3g", "allowed_in": "Raman", "gruneisen_parameter": 1.5, "slope_cm-1_per_GPa": 2.1, "kinetic_energy_and_motion": "Sr 94%"}, {"frequency_cm-1": 178, "symmetry": "B2u", "allowed_in": "infrared", "gruneisen_parameter": 2.12, "slope_cm-1_per_GPa": 3.3, "kinetic_energy_and_motion": "Sr 37%, Mn 37%, O 26%"}, {"frequency_cm-1": 181, "symmetry": "B2u", "allowed_in": "infrared", "gruneisen_parameter": 1.7, "slope_cm-1_per_GPa": 2.7, "kinetic_energy_and_motion": "Sr 76%, O 19%"}, {"frequency_cm-1": 184, "symmetry": "B1u", "allowed_in": "infrared", "gruneisen_parameter": 2.72, "slope_cm-1_per_GPa": 4.4, "kinetic_energy_and_motion": "O 41%, Sr 35%, Mn 24%"}, {"frequency_cm-1": 194, "symmetry": "Ag", "allowed_in": "Raman", "gruneisen_parameter": 1.26, "slope_cm-1_per_GPa": 2.1, "kinetic_energy_and_motion": "Sr 76%, O 24%"}, {"frequency_cm-1": 197, "symmetry": "Au", "allowed_in": "neither Raman nor infrared", "gruneisen_parameter": 2.19, "slope_cm-1_per_GPa": 3.8, "kinetic_energy_and_motion": "O 45%, Mn 28%, Sr 27%"}, {"frequency_cm-1": 200, "symmetry": "B3g", "allowed_in": "Raman", "gruneisen_parameter": 1.06, "slope_cm-1_per_GPa": 1.9, "kinetic_energy_and_motion": "O 47%, Mn 38%, Sr 15%"}, {"frequency_cm-1": 207, "symmetry": "B2u", "allowed_in": "infrared", "gruneisen_parameter": 1.48, "slope_cm-1_per_GPa": 2.7, "kinetic_energy_and_motion": "Mn 45%, O 36%, Sr 19%"}, {"frequency_cm-1": 217, "symmetry": "B3g", "allowed_in": "Raman", "gruneisen_parameter": 1.18, "slope_cm-1_per_GPa": 2.2, "kinetic_energy_and_motion": "O 72%, Mn 21%"}, {"frequency_cm-1": 224, "symmetry": "B3u", "allowed_in": "infrared", "gruneisen_parameter": 1.28, "slope_cm-1_per_GPa": 2.5, "kinetic_energy_and_motion": "O 67%, Mn 31%"}, {"frequency_cm-1": 230, "symmetry": "Ag", "allowed_in": "Raman", "gruneisen_parameter": 1.31, "slope_cm-1_per_GPa": 2.6, "kinetic_energy_and_motion": "O 49%, Mn 34%, Sr 17%"}, {"frequency_cm-1": 244, "symmetry": "B2g", "allowed_in": "Raman", "gruneisen_parameter": 1.65, "slope_cm-1_per_GPa": 3.5, "kinetic_energy_and_motion": "O 95%"}, {"frequency_cm-1": 251, "symmetry": "B1g", "allowed_in": "Raman", "gruneisen_parameter": 1.41, "slope_cm-1_per_GPa": 3.1, "kinetic_energy_and_motion": "O 99%"}, {"frequency_cm-1": 253, "symmetry": "B1u", "allowed_in": "infrared", "gruneisen_parameter": 0.83, "slope_cm-1_per_GPa": 1.8, "kinetic_energy_and_motion": "O 55%, Mn 42%"}, {"frequency_cm-1": 256, "symmetry": "B2g", "allowed_in": "Raman", "gruneisen_parameter": 1.28, "slope_cm-1_per_GPa": 2.9, "kinetic_energy_and_motion": "O 83%"}, {"frequency_cm-1": 270, "symmetry": "B1u", "allowed_in": "infrared", "gruneisen_parameter": 0.52, "slope_cm-1_per_GPa": 1.2, "kinetic_energy_and_motion": "Mn 57%, O 39%"}, {"frequency_cm-1": 279, "symmetry": "Au", "allowed_in": "neither Raman nor infrared", "gruneisen_parameter": 1.42, "slope_cm-1_per_GPa": 3.5, "kinetic_energy_and_motion": "O 97%"}, {"frequency_cm-1": 281, "symmetry": "B3u", "allowed_in": "infrared", "gruneisen_parameter": 1.32, "slope_cm-1_per_GPa": 3.2, "kinetic_energy_and_motion": "O 99%"}, {"frequency_cm-1": 283, "symmetry": "B1g", "allowed_in": "Raman", "gruneisen_parameter": 0.77, "slope_cm-1_per_GPa": 1.9, "kinetic_energy_and_motion": "O 94%"}, {"frequency_cm-1": 299, "symmetry": "B3g", "allowed_in": "Raman", "gruneisen_parameter": 0.92, "slope_cm-1_per_GPa": 2.4, "kinetic_energy_and_motion": "Mn 53%, O 44%"}, {"frequency_cm-1": 306, "symmetry": "B3u", "allowed_in": "infrared", "gruneisen_parameter": 0.68, "slope_cm-1_per_GPa": 1.8, "kinetic_energy_and_motion": "Mn 61%, O 38%"}, {"frequency_cm-1": 310, "symmetry": "B2u", "allowed_in": "infrared", "gruneisen_parameter": 0.84, "slope_cm-1_per_GPa": 2.3, "kinetic_energy_and_motion": "Mn 66%, O 28%"}, {"frequency_cm-1": 319, "symmetry": "Ag", "allowed_in": "Raman", "gruneisen_parameter": 1.25, "slope_cm-1_per_GPa": 3.5, "kinetic_energy_and_motion": "O 62%, Mn 37%"}, {"frequency_cm-1": 324, "symmetry": "Au", "allowed_in": "neither Raman nor infrared", "gruneisen_parameter": 0.75, "slope_cm-1_per_GPa": 2.1, "kinetic_energy_and_motion": "O 50%, Mn 50%"}, {"frequency_cm-1": 342, "symmetry": "B1u", "allowed_in": "infrared", "gruneisen_parameter": 0.68, "slope_cm-1_per_GPa": 2.0, "kinetic_energy_and_motion": "O 77%, Mn 22%"}, {"frequency_cm-1": 358, "symmetry": "B2u", "allowed_in": "infrared", "gruneisen_parameter": 0.58, "slope_cm-1_per_GPa": 1.8, "kinetic_energy_and_motion": "O 79%, Mn 21%"}, {"frequency_cm-1": 358, "symmetry": "B1g", "allowed_in": "Raman", "gruneisen_parameter": 0.8, "slope_cm-1_per_GPa": 2.5, "kinetic_energy_and_motion": "O 51%, Mn 48%"}, {"frequency_cm-1": 373, "symmetry": "Ag", "allowed_in": "Raman", "gruneisen_parameter": 0.94, "slope_cm-1_per_GPa": 3.0, "kinetic_energy_and_motion": "O 69%, Mn 30%; stretches Mn–O"}, {"frequency_cm-1": 373, "symmetry": "B3g", "allowed_in": "Raman", "gruneisen_parameter": 1.17, "slope_cm-1_per_GPa": 3.8, "kinetic_energy_and_motion": "O 85%; stretches Mn–O"}, {"frequency_cm-1": 375, "symmetry": "B1u", "allowed_in": "infrared", "gruneisen_parameter": 1.26, "slope_cm-1_per_GPa": 4.1, "kinetic_energy_and_motion": "O 51%, Mn 48%; stretches Mn–O"}, {"frequency_cm-1": 378, "symmetry": "B2g", "allowed_in": "Raman", "gruneisen_parameter": 0.83, "slope_cm-1_per_GPa": 2.7, "kinetic_energy_and_motion": "O 99%"}, {"frequency_cm-1": 389, "symmetry": "B3g", "allowed_in": "Raman", "gruneisen_parameter": 0.64, "slope_cm-1_per_GPa": 2.2, "kinetic_energy_and_motion": "O 84%, Mn 16%"}, {"frequency_cm-1": 389, "symmetry": "Au", "allowed_in": "neither Raman nor infrared", "gruneisen_parameter": 0.84, "slope_cm-1_per_GPa": 2.8, "kinetic_energy_and_motion": "O 67%, Mn 32%"}, {"frequency_cm-1": 401, "symmetry": "B3u", "allowed_in": "infrared", "gruneisen_parameter": 0.4, "slope_cm-1_per_GPa": 1.4, "kinetic_energy_and_motion": "O 86%"}, {"frequency_cm-1": 414, "symmetry": "Au", "allowed_in": "neither Raman nor infrared", "gruneisen_parameter": 0.65, "slope_cm-1_per_GPa": 2.3, "kinetic_energy_and_motion": "O 80%, Mn 20%"}, {"frequency_cm-1": 415, "symmetry": "B1u", "allowed_in": "infrared", "gruneisen_parameter": 0.68, "slope_cm-1_per_GPa": 2.5, "kinetic_energy_and_motion": "O 91%"}, {"frequency_cm-1": 426, "symmetry": "Ag", "allowed_in": "Raman", "gruneisen_parameter": 0.7, "slope_cm-1_per_GPa": 2.6, "kinetic_energy_and_motion": "O 65%, Mn 33%"}, {"frequency_cm-1": 426, "symmetry": "B2g", "allowed_in": "Raman", "gruneisen_parameter": 0.7, "slope_cm-1_per_GPa": 2.6, "kinetic_energy_and_motion": "Mn 62%, O 37%"}, {"frequency_cm-1": 428, "symmetry": "B2u", "allowed_in": "infrared", "gruneisen_parameter": 0.84, "slope_cm-1_per_GPa": 3.1, "kinetic_energy_and_motion": "O 55%, Mn 44%"}, {"frequency_cm-1": 431, "symmetry": "B2u", "allowed_in": "infrared", "gruneisen_parameter": 0.57, "slope_cm-1_per_GPa": 2.1, "kinetic_energy_and_motion": "O 89%"}, {"frequency_cm-1": 432, "symmetry": "B3u", "allowed_in": "infrared", "gruneisen_parameter": 0.85, "slope_cm-1_per_GPa": 3.2, "kinetic_energy_and_motion": "O 100%; stretches Mn–O"}, {"frequency_cm-1": 437, "symmetry": "Au", "allowed_in": "neither Raman nor infrared", "gruneisen_parameter": 0.78, "slope_cm-1_per_GPa": 3.0, "kinetic_energy_and_motion": "O 97%; stretches Mn–O"}, {"frequency_cm-1": 438, "symmetry": "B2g", "allowed_in": "Raman", "gruneisen_parameter": 0.91, "slope_cm-1_per_GPa": 3.5, "kinetic_energy_and_motion": "O 99%; stretches Mn–O"}, {"frequency_cm-1": 441, "symmetry": "B1g", "allowed_in": "Raman", "gruneisen_parameter": 0.82, "slope_cm-1_per_GPa": 3.2, "kinetic_energy_and_motion": "O 100%"}, {"frequency_cm-1": 448, "symmetry": "B1u", "allowed_in": "infrared", "gruneisen_parameter": 0.57, "slope_cm-1_per_GPa": 2.2, "kinetic_energy_and_motion": "O 54%, Mn 46%"}, {"frequency_cm-1": 453, "symmetry": "B3g", "allowed_in": "Raman", "gruneisen_parameter": 0.72, "slope_cm-1_per_GPa": 2.9, "kinetic_energy_and_motion": "O 96%"}, {"frequency_cm-1": 467, "symmetry": "Ag", "allowed_in": "Raman", "gruneisen_parameter": 0.73, "slope_cm-1_per_GPa": 3.0, "kinetic_energy_and_motion": "O 95%"}, {"frequency_cm-1": 479, "symmetry": "B1u", "allowed_in": "infrared", "gruneisen_parameter": 0.99, "slope_cm-1_per_GPa": 4.1, "kinetic_energy_and_motion": "O 94%"}, {"frequency_cm-1": 481, "symmetry": "B2u", "allowed_in": "infrared", "gruneisen_parameter": 0.72, "slope_cm-1_per_GPa": 3.0, "kinetic_energy_and_motion": "O 64%, Mn 36%"}, {"frequency_cm-1": 506, "symmetry": "B3g", "allowed_in": "Raman", "gruneisen_parameter": 0.77, "slope_cm-1_per_GPa": 3.4, "kinetic_energy_and_motion": "O 92%; stretches Mn–O"}, {"frequency_cm-1": 522, "symmetry": "B2u", "allowed_in": "infrared", "gruneisen_parameter": 0.85, "slope_cm-1_per_GPa": 3.9, "kinetic_energy_and_motion": "O 75%, Mn 24%; stretches Mn–O"}, {"frequency_cm-1": 523, "symmetry": "Ag", "allowed_in": "Raman", "gruneisen_parameter": 0.86, "slope_cm-1_per_GPa": 3.9, "kinetic_energy_and_motion": "O 87%; stretches Mn–O"}, {"frequency_cm-1": 541, "symmetry": "B1g", "allowed_in": "Raman", "gruneisen_parameter": 0.69, "slope_cm-1_per_GPa": 3.3, "kinetic_energy_and_motion": "O 95%; stretches Mn–O"}, {"frequency_cm-1": 544, "symmetry": "B1u", "allowed_in": "infrared", "gruneisen_parameter": 0.95, "slope_cm-1_per_GPa": 4.5, "kinetic_energy_and_motion": "O 65%, Mn 34%; stretches Mn–O"}, {"frequency_cm-1": 548, "symmetry": "B2g", "allowed_in": "Raman", "gruneisen_parameter": 0.7, "slope_cm-1_per_GPa": 3.3, "kinetic_energy_and_motion": "O 88%; stretches Mn–O"}, {"frequency_cm-1": 560, "symmetry": "B3u", "allowed_in": "infrared", "gruneisen_parameter": 0.71, "slope_cm-1_per_GPa": 3.4, "kinetic_energy_and_motion": "O 65%, Mn 34%; stretches Mn–O"}, {"frequency_cm-1": 571, "symmetry": "Au", "allowed_in": "neither Raman nor infrared", "gruneisen_parameter": 0.7, "slope_cm-1_per_GPa": 3.5, "kinetic_energy_and_motion": "O 59%, Mn 41%; stretches Mn–O"}, {"frequency_cm-1": 577, "symmetry": "Ag", "allowed_in": "Raman", "gruneisen_parameter": 0.88, "slope_cm-1_per_GPa": 4.4, "kinetic_energy_and_motion": "O 82%, Mn 17%; stretches Mn–O"}, {"frequency_cm-1": 582, "symmetry": "B3g", "allowed_in": "Raman", "gruneisen_parameter": 0.92, "slope_cm-1_per_GPa": 4.7, "kinetic_energy_and_motion": "O 86%; stretches Mn–O"}, {"frequency_cm-1": 619, "symmetry": "B1u", "allowed_in": "infrared", "gruneisen_parameter": 0.75, "slope_cm-1_per_GPa": 4.0, "kinetic_energy_and_motion": "O 81%, Mn 19%; stretches Mn–O"}, {"frequency_cm-1": 620, "symmetry": "B2u", "allowed_in": "infrared", "gruneisen_parameter": 0.8, "slope_cm-1_per_GPa": 4.3, "kinetic_energy_and_motion": "O 78%, Mn 22%; stretches Mn–O"}, {"frequency_cm-1": 635, "symmetry": "Ag", "allowed_in": "Raman", "gruneisen_parameter": 0.8, "slope_cm-1_per_GPa": 4.4, "kinetic_energy_and_motion": "O 98%; stretches Mn–O"}, {"frequency_cm-1": 638, "symmetry": "B3g", "allowed_in": "Raman", "gruneisen_parameter": 0.86, "slope_cm-1_per_GPa": 4.8, "kinetic_energy_and_motion": "O 96%; stretches Mn–O"}, {"frequency_cm-1": 641, "symmetry": "B2u", "allowed_in": "infrared", "gruneisen_parameter": 0.75, "slope_cm-1_per_GPa": 4.2, "kinetic_energy_and_motion": "O 69%, Mn 30%; stretches Mn–O"}, {"frequency_cm-1": 655, "symmetry": "B1u", "allowed_in": "infrared", "gruneisen_parameter": 1.13, "slope_cm-1_per_GPa": 6.5, "kinetic_energy_and_motion": "O 81%, Mn 18%; stretches Mn–O"}, {"frequency_cm-1": 669, "symmetry": "B3g", "allowed_in": "Raman", "gruneisen_parameter": 0.89, "slope_cm-1_per_GPa": 5.2, "kinetic_energy_and_motion": "O 88%; stretches Mn–O"}, {"frequency_cm-1": 680, "symmetry": "B2u", "allowed_in": "infrared", "gruneisen_parameter": 1.0, "slope_cm-1_per_GPa": 6.0, "kinetic_energy_and_motion": "O 84%, Mn 16%; stretches Mn–O"}, {"frequency_cm-1": 680, "symmetry": "B1g", "allowed_in": "Raman", "gruneisen_parameter": 1.78, "slope_cm-1_per_GPa": 10.6, "kinetic_energy_and_motion": "O 95%; stretches Mn–O"}, {"frequency_cm-1": 680, "symmetry": "B3u", "allowed_in": "infrared", "gruneisen_parameter": 1.78, "slope_cm-1_per_GPa": 10.6, "kinetic_energy_and_motion": "O 94%; stretches Mn–O"}, {"frequency_cm-1": 691, "symmetry": "Ag", "allowed_in": "Raman", "gruneisen_parameter": 0.87, "slope_cm-1_per_GPa": 5.2, "kinetic_energy_and_motion": "O 91%; stretches Mn–O"}, {"frequency_cm-1": 804, "symmetry": "B1u", "allowed_in": "infrared", "gruneisen_parameter": 1.33, "slope_cm-1_per_GPa": 9.3, "kinetic_energy_and_motion": "O 93%; stretches Mn–O"}, {"frequency_cm-1": 838, "symmetry": "B3g", "allowed_in": "Raman", "gruneisen_parameter": 1.31, "slope_cm-1_per_GPa": 9.6, "kinetic_energy_and_motion": "O 92%; stretches Mn–O"}], "bulk_modulus_GPa": 115, "percent_change_of_axes_for_1_percent_of_volume": {"a": 0.31, "b": 0.24, "c": 0.46}}, "structure": {"cell": {"a": 5.477, "b": 12.416, "c": 12.588}, "sites": [["Sr", "8f", 0, 0.0319, 0.358], ["Sr", "8f", 0, 0.2389, 0.1144], ["Mn", "4a", 0, 0, 0], ["Mn", "8f", 0, 0.1297, 0.8477], ["O", "8e", 0.25, 0.3825, 0.25], ["O", "8f", 0, 0.0364, 0.1461], ["O", "8f", 0, 0.2258, 0.3457], ["O", "16g", 0.2285, 0.1087, 0.9634]], "relaxed_in": "r²SCAN+U (U = 1.7 eV on Mn)", "starting_structure": "a measured one from the Crystallography Open Database"}, "ground_state": {"method": "r²SCAN+U", "program": "dft", "energy_above_hull_meV_per_atom": 4, "magnetic_order": "antiferromagnetic"}, "notes_on_the_results": {"notes": ["A separate calculation of its harmonic spectrum, by frozen waves, found no imaginary mode at its own wavevectors.", "The remaining notes are on the crystal's structure and ground state.", "In rougher runs, whose k-points may differ, another magnetic order lies only 2.2 meV per Mn above the one that is given, and has a gap in r²SCAN+U that is about 0.5 eV narrower."]}, "run_times": {"this_property": ["r²SCAN+U relaxation in a fixed cell, 6 runs (34 atoms, 120 k-points, spin-polarised): from 69 s (3 steps) to 2.9 min (5 steps) on 16 vCPUs (AMD EPYC), summing to 11 min.", "r²SCAN+U finite-difference Γ-point phonons with their ground state, 3 runs (34 atoms, 48 k-points, spin-polarised): 24 to 28 min each on 16 vCPUs (AMD EPYC), summing to 78 min.", "Together these used 24 vCPU-hours."]}}